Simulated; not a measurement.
{"step": "Al(CH3CH(CH2)CH3)(CH2CHCH2)* → Al(CH2CHCH2)* + CH3CH(CH2)CH3*", "abbreviations": {"CH3CH(CH2)CH3": "isobutyl, C4H9"}, "face": "NiAl(100)", "about": "Part of a network of reactions for the thermal atomic layer deposition of NiAl on itself. The slab was cut from the crystal at rev-vdW-DF2's lattice (a = 2.881 Å), and is 8.6 Å thick, with its lowest 57% of atoms held and Al outermost. In rev-vdW-DF2 its surface energy is 26% above that of the lowest face that was tried, (110), at chemical potentials midway between those of the film's equilibria with its two neighbouring solids. In rev-vdW-DF2's tests of this slab with Cl, CO and an adatom, a finer k-mesh than the energies' moved an energy of adsorption by up to 0.02 eV (1.4%), a wider cell (where the site was the same) by 0.007 eV (0.4%), and more held layers by 0.03 eV (1.9%), where the percentages are of those energies' mean size.", "method": "Plane-wave PAW DFT in our DFT code. rev-vdW-DF2 made the structures and vibrations, from starts that learned potentials proposed, and r²SCAN+rVV10, optB88-vdW and RPBE are single points on those structures. optB88-vdW is close kin to rev-vdW-DF2, so their agreement shows little, and RPBE has no dispersion, so it binds large fragments too weakly. A star marks what is adsorbed. Each fragment is alone in its cell on a clean face, where a film that grows is crowded and rough. Energies are electronic, with no zero-point energy unless they say so. The slab is Al48Ni36, with its lowest 48 atoms held, in a cell of 1.00 nm² by 27.5 Å, with a dipole correction. Its k-mesh is 2×2 shifted for structures and 3×3 shifted for energies, which are extrapolated from a Gaussian smearing of 0.2 eV. Each energy had a search for lower electronic states. rev-vdW-DF2's also tested for a magnet, and the other methods have spin only where it found one. Wavenumbers are with the slab held still, so by the reduced mass the stretch of a bond to one of its atoms is too low, by up to about half where that atom is much the lighter. Reactants and products are each at their lowest found, and apart, from runs that aren't among those timed here. Atoms count as bonded within 1.22 times the sum of their covalent radii plus 0.1 Å, and hollows of different stacking aren't told apart.", "search": "The learned potential PET-MAD began 18 scans and 40 guesses with the bonds half made, and refined the lowest, which it also tried at 24 other places. Another learned potential climbed from 32 copies of the lowest tops. DFT tried 3 of the lowest paths, and a lower one may exist. Moves between sites and conformers are taken to be faster than the step. One calculator jumped between all these structures, which is the likely cause of any warning on its trajectory's energy.", "known_errors": ["Against 15 barriers of small molecules on Ru, Rh, Ir and NiAl, derived from measurements (three are those of functionals that match molecular beams, one of them RPBE), the mean absolute error was 0.41 eV (46% of the mean size) in rev-vdW-DF2, 0.50 (55%) in r²SCAN+rVV10, 0.35 (39%) in optB88-vdW and 0.16 (18%) in RPBE. On average rev-vdW-DF2 put the 7 from the gas 0.56 eV (77%) too low, the 5 splittings on the surface 0.29 eV (31%) too low and the 3 recombinations 0.28 eV (22%) too high. In rev-vdW-DF2, 29 differences between them of over 0.2 eV (0.87 on average) were 58% off, and 86% had the right sign. So rev-vdW-DF2 missed our pass mark (0.2 eV and 25%, with differences under 50% off and 85% right in sign). RPBE met it. Trends between faces are barely tested. No measured case had a halogen, a precursor or a large ligand, or was on Mo or a silicide.", "In all 26 whole reactions that were checked against tabulated enthalpies (of metal halides, carbonyls and RuO₄), all four methods put the way from the gaseous precursor to the film too far uphill, by a mean 1.6 to 1.9 eV a molecule (47% to 57% of the mean size). Their spread doesn't show this error, and how it's shared among the steps is unknown.", "A random 162 steps were searched again on PET-MAD alone, about three times as hard and from another seed. In rev-vdW-DF2 its top was over 0.1 eV lower (about 14% of a typical barrier) in 24, and that much higher in 11. Only 10 of the lower ones were converged saddles that lead to the products, and those were at most 0.5 eV lower.", "As a test of the program alone, VASP made r²SCAN+rVV10 single points on the same structures for 1099 steps of smaller fragments without spin. Its barriers differed from our DFT code's by a mean 0.004 eV (0.6% of their mean size), and by at most 0.03."], "outcome": "The top is a saddle that was converged on DFT's forces, with a negative curvature along its mode. DFT relaxations from its two sides gave the structures before and after it. Those could stop at 0.05 eV/Å, so either may be a shelf and no true minimum.", "top_above_the_reactants_eV": {"rev-vdW-DF2": 1.01, "r²SCAN+rVV10": 1.04, "optB88-vdW": 1.04, "RPBE": 1.39, "range": "0.38 eV, 34% of their mean size (0.03 eV without RPBE)"}, "reaction_energy_eV": {"rev-vdW-DF2": -0.21, "r²SCAN+rVV10": -0.25, "optB88-vdW": -0.17, "RPBE": 0.06, "range": "0.31 eV, 180% of their mean size (0.08 eV without RPBE)", "signs": "differ, but only by RPBE's"}, "rates": {"about": "By transition-state theory, at kT/h over the highest in free energy of the top and the two sides, with no tunnelling, diffusion or count of equivalent paths. Where two fragments meet, a constant is per site, and is to be multiplied by both coverages. The adsorbate's atoms vibrate harmonically on a rigid slab, with imaginary modes and those under 50 cm⁻¹ raised to that, which understates the entropy of what is loosely bound.", "°C": [200, 300, 400], "forward": {"rev-vdW-DF2_zero_point_change_to_the_top_eV": -0.06, "rev-vdW-DF2_prefactor_over_the_top_at_300_°C_per_s": "1.6e+12", "log10_rate_constant_per_s": {"rev-vdW-DF2": [2.1, 3.9, 5.1], "r²SCAN+rVV10": [1.8, 3.6, 4.9], "optB88-vdW": [1.7, 3.5, 4.8], "RPBE": [-2.0, 0.5, 2.3], "range": [4.1, 3.4, 2.8], "range_without_RPBE": [0.4, 0.4, 0.3]}}, "backward": {"rev-vdW-DF2_zero_point_change_to_the_top_eV": 0.0, "rev-vdW-DF2_prefactor_over_the_top_at_300_°C_per_s": "2.4e+12", "log10_rate_constant_per_s": {"rev-vdW-DF2": [-0.5, 1.7, 3.3], "r²SCAN+rVV10": [-1.3, 1.1, 2.8], "optB88-vdW": [-0.6, 1.7, 3.3], "RPBE": [-1.8, 0.7, 2.4], "range": [1.3, 1.0, 0.9], "range_without_RPBE": [0.8, 0.6, 0.5]}}}, "in_rev-vdW-DF2": {"apart": {"Al(CH3CH(CH2)CH3)(CH2CHCH2)*": "Al to 4 Al; C to 1 Al (×3)", "Al(CH2CHCH2)*": "Al to 4 Al; C to 1 Al (×3)", "CH3CH(CH2)CH3*": "C to 1 Al"}, "along_the_path": {"before": {"eV_against_the_top_on_the_structures_mesh": -0.62, "parting_Al1–C2_Å": 2.15, "bonded": "Al to 3 Al; C to 1 Al (×3)"}, "top": {"eV_against_the_top_on_the_structures_mesh": 0.0, "parting_Al1–C2_Å": 3.54, "bonded": "Al to 4 Al and 1 Ni; C to 2 Al; H to 1 Al; C to 1 Al (×2)"}, "after": {"eV_against_the_top_on_the_structures_mesh": -0.96, "parting_Al1–C2_Å": 4.41, "bonded": "Al to 2 Al; C to 1 Al (×3)"}}, "at_the_top": {"bonds_to_the_slab_Å": {"Al1–Al(s)": [2.45, 2.74, 2.78, 3.06], "Al1–Ni(s)": [2.75], "C2–Al(s)": [2.25, 2.26], "H4–Al(s)": [1.98], "C15–Al(s)": [2.1], "C20–Al(s)": [2.05]}, "own_bonds_Å": {"C2–C5": 1.54, "C5–C7": 1.53, "C5–C11": 1.53, "Al1–C15": 2.38, "Al1–C18": 1.98, "C15–C18": 1.53, "C18–C20": 1.52}, "bader_charge_e": -2.2, "bader_charges_e": {"Al1": 0.65, "C2": -0.75, "C5": 0.07, "C7": 0.01, "C11": 0.02, "C15": -0.72, "C18": -0.57, "C20": -0.62}, "work_function_eV": {"clean": 4.22, "with_it": 3.8}, "d_band_centre_of_the_bonded_atoms_when_clean_eV": -1.98, "largest_move_of_a_slab_atom_Å": 0.39, "wavenumbers_cm-1": "16i 52 63 100 129 140 152 161 188 208 226 234 281 300 356 380 391 402 445 451 513 580 597 675 801 806 886 893 919 940 966 978 1000 1028 1060 1077 1137 1142 1157 1176 1226 1280 1285 1342 1347 1361 1365 1374 1424 1430 1443 1447 2559 2730 2755 2771 2903 2918 2942 2944 2952 2962 2964 2982 2991 2996", "structure_Å": "Al1 0.00 0.00 1.72; C2 1.07 3.37 1.87; H3 1.51 2.49 2.37; H4 2.00 4.03 1.86; C5 0.07 4.08 2.80; H6 -0.60 4.71 2.16; C7 -0.83 3.08 3.53; H8 -1.56 3.60 4.16; H9 -1.39 2.45 2.82; H10 -0.22 2.42 4.17; C11 0.76 5.02 3.79; H12 0.03 5.56 4.40; H13 1.43 4.46 4.46; H14 1.37 5.77 3.26; C15 1.25 -1.96 2.21; H16 2.18 -2.57 2.20; H17 0.49 -2.52 2.78; C18 1.54 -0.58 2.82; H19 1.48 -0.56 3.91; C20 2.76 0.08 2.21; H21 3.01 1.03 2.72; H22 3.66 -0.57 2.33; Ni(s) 0.48 0.06 -0.99; Al(s) 2.62 0.37 0.18; Al(s) -1.76 -0.52 0.09; Al(s) 0.92 -2.09 0.14; Al(s) 0.19 2.24 0.14; Al(s) 1.74 4.28 -0.08"}}, "run_times": ["a search for a fragment's poses with the learned potential PET-MAD (106 atoms): 1,192 s on 16 vCPUs (AMD EPYC).", "a search for a step's saddles with the learned potential PET-MAD (106 atoms): 1,899 s on 16 vCPUs (AMD EPYC).", "rev-vdW-DF2 search for a saddle and its ends in our DFT code, with the learned potential PET-MAD choosing the steps, 2 runs (106 atoms): 825 to 1,122 s each on 16 vCPUs (Intel Xeon).", "rev-vdW-DF2 relaxation of a slab in our DFT code (84 atoms): 53 s on 16 vCPUs (Intel Xeon).", "rev-vdW-DF2 single point on a slab in our DFT code, with a search for lower electronic states, 3 runs (84 to 106 atoms): 37 to 399 s each on 16 vCPUs (AMD EPYC, Intel Xeon).", "r²SCAN+rVV10 single point on a slab in our DFT code, with a search for lower electronic states, 2 runs (84 to 106 atoms): 130 to 301 s each on 16 vCPUs (AMD EPYC, Intel Xeon).", "optB88-vdW single point on a slab in our DFT code, with a search for lower electronic states, 2 runs (84 to 106 atoms): 53 to 73 s each on 16 vCPUs (Intel Xeon).", "RPBE single point on a slab in our DFT code, with a search for lower electronic states, 2 runs (84 to 106 atoms): 44 to 71 s each on 16 vCPUs (Intel Xeon).", "searches for saddles and their ends with a learned potential, and not DFT (106 atoms): 22 s on one shared H100.", "rev-vdW-DF2 force constants of an adsorbate by finite differences in our DFT code, 4 runs (106 atoms): 427 to 838 s each on 16 vCPUs (AMD EPYC, Intel Xeon)."]}